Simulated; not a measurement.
{"formula": "SrNiCu3", "space_group": "Cmcm", "property": "relaxed structure and formation energy", "method": {"name": "r²SCAN", "program": "dft", "known_error": "On alloys and other crystals with few anions or none in our tests, it missed measured formation enthalpies by 0.05 eV per atom and volumes by 1.5% on average. Its competing phases and elements may have used any of our builds. Put on one zero, their energies agreed within 0.13 meV per atom in nine of ten, but about one magnetic run in fifty ended in another state."}, "notes": ["A learned potential took the relaxation's first steps, and DFT finished it. No distortion of lower symmetry was looked for, except any that an order of spins or orbitals brings, so the crystal may be unstable against one.", "The hull is built from a list of measured and predicted phases of these elements, in the same method. Most of those were relaxed by a learned potential and then loosely by DFT, which in a few left the potential's cell as it was.", "In our tests the cohesive energies of 22 transition metals missed by 0.4 eV per atom on average, and a compound carries its elements' errors in proportion.", "The states at the Fermi level are averaged over about 0.1 eV.", "A label such as Cu1 counts that element's sites, in the structure's order.", "The formation energy is relative to fcc Sr (ferromagnetic in r²SCAN, unlike the real metal; the moments lower that metal by about 8 meV per Sr atom), ferromagnetic fcc Ni and fcc Cu.", "Our list of phases has no other structure of this formula, so none was compared."], "structure": {"cell": {"a": 5.848, "b": 11.502, "c": 4.774}, "sites": [["Sr", "4c", 0, 0.3973, 0.25], ["Ni", "4a", 0, 0, 0], ["Cu", "4c", 0, 0.8091, 0.25], ["Cu", "8g", 0.204, 0.1559, 0.25]], "relaxed_in": "r²SCAN", "before_relaxation": {"source": "a calculated one from the Alexandria database", "space_group": "Cmcm", "cell": {"a": 5.877, "b": 11.633, "c": 4.869}, "sites": [["Sr", "4c", 0, 0.3965, 0.25], ["Ni", "4a", 0, 0, 0], ["Cu", "4c", 0, 0.8097, 0.25], ["Cu", "8g", 0.2067, 0.1546, 0.25]]}}, "values": {"formation_energy_eV_per_atom": 0.045, "energy_above_hull_meV_per_atom": 97, "cohesive_energy_eV_per_atom": 3.58, "band_gap_eV": 0.0, "states_at_fermi_level_per_eV_per_atom": 0.44, "unenhanced_sommerfeld_coefficient_mJ_per_K2_per_mol_of_atoms": 1.05, "density_g_per_cm3": 6.97, "volume_Å3_per_atom": 16.06, "magnetic_order": "none", "dimensions_of_bonding": 3, "is_polar": false, "nearest_neighbours_Å": {"Cu–Cu": 2.39, "Ni–Ni": 2.39, "Sr–Cu": 3.01}, "neighbours": {"Sr": "12 Cu at 3.01 to 3.44 Å, 2 Sr at 3.36 Å and 4 Ni at 3.37 Å", "Ni": "2 Ni at 2.39 Å, 6 Cu (4 at 2.46 and 2 at 2.50 Å) and 4 Sr at 3.37 Å [icosahedron]", "Cu1": "6 Cu (2 at 2.47 and 4 at 2.70 Å), 2 Ni at 2.50 Å and 4 Sr (2 at 3.09 and 2 at 3.37 Å)", "Cu2": "4 Cu (1 at 2.39, 1 at 2.47 and 2 at 2.70 Å), 2 Ni at 2.46 Å and 4 Sr (2 at 3.01, 1 at 3.02 and 1 at 3.44 Å) [2 more Cu at 3.27 Å]"}, "lowest_mixture_of_other_formulas": [{"formula": "SrNiCu12", "space_group": "Fm-3c", "share_of_atoms": 0.509, "formation_energy_eV_per_atom": -0.049, "structure_is_by_analogy": true}, {"formula": "Sr2Ni3", "space_group": "P-3m1", "share_of_atoms": 0.273, "formation_energy_eV_per_atom": -0.048, "structure_is_from": "OQMD"}, {"formula": "SrCu3", "space_group": "R-3m", "share_of_atoms": 0.218, "formation_energy_eV_per_atom": -0.062, "structure_is_from": "OQMD"}], "energy_above_that_mixture_meV_per_atom": 97}, "notes_on_the_results": {"notes": ["No lower state came from starting with parallel or opposed spins."]}, "run_times": {"relaxation_and_ground_state": ["The learned potential PET-OMat, first guess at the structure, which DFT may not use (10 atoms): 8 s on 4 vCPUs (AMD EPYC).", "r²SCAN single point, 8 runs (10 atoms): from 8 s (192 k-points, light settings) to 20 s (504 k-points) on 4 vCPUs (Intel Xeon), summing to 1.9 min.", "r²SCAN single point, 5 runs (spin-polarised, light settings): from 11 s (10 atoms, 192 k-points) to 59 s (20 atoms, 126 k-points) on 16 vCPUs, summing to 2.0 min.", "r²SCAN relaxation (10 atoms, 240 k-points, 5 steps): 8 s on 16 vCPUs (AMD EPYC).", "r²SCAN single point with band energies (10 atoms, 288 k-points, bands at 218 k-points): 21 s on 16 vCPUs (Intel Xeon).", "Together these used 48 vCPU-minutes."]}}